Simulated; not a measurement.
{"material": "amorphous SiO₂/largely crystalline HfO₂ with an oxide layer of 50% Pb and 50% Ti", "family": "dipole layers between amorphous silica and largely crystalline hafnia", "design": {"dopant": "Ti", "codopant": "Pb", "share": 50}, "added_cations_1e14_per_cm2": {"Pb": 3.63, "Ti": 3.63}, "method": "Learned potentials made this structure. NEP89 quenched the two films, and PET-MAD relaxed them, and then, with every mass set to 25 u, melted the middle of the stack at 5000 K, held it at 3200 K for 4.5 ps, cooled it to 1400 K in 9 ps and then to 100 K, and relaxed it. r²SCAN at 500 eV (PAW, Γ point, dipole correction) then relaxed it for up to 12 steps, towards 0.12 eV/Å. Atoms tagged 0 stayed where the potentials put them, and those tagged 2 moved as one body. The undoped stacks' and crystalline oxides' values were calculated beforehand in the DFT code, with the same PAW files. A threshold shift is the vacuum step of a blank, which is the same stack with a layer of HfO₂, less this stack's.", "check_against_measurements": "This method missed its check: for six elements, differences between mean shifts were 0.32 V off, where 0.25 was allowed and predicting no change gives 0.44. That supports a large change's direction, and not its size. The other quantities are unchecked. No measured shift was compared for Pb. Measured with Ti alone, in other stacks: about +0.25 V for 1 nm of its oxide (Maeng et al., Applied Physics Letters 96, 082905, 2010).", "limits": "There is no silicon channel, gate metal or fixed charge, and the layer was put at the interface by hand. The potentials have no explicit long-range electrostatics. PET-MAD's energies favour large dipoles more than r²SCAN's do, so it probably exaggerates differences between layers. The slab's free faces can set its gap. The melt's height is fixed by an assumed volume for each oxide, which the added thickness mostly repeats.", "note": "This is one small glass. Its step scatters from glass to glass by 0.6 to 1.2 V, depending on the layer, so only the mean of many is a prediction. A state's shares are as the DFT code divides it among the atoms, and another division would give other shares.", "zero_of_the_shifts": "The blank only adds HfO₂ to HfO₂, which should shift nothing, yet its vacuum step lies 0.26 ± 0.05 V from that of the stack with no layer, for an unknown cause. So the zero of these shifts is unsure by about that much, and those from the blank were mostly more negative than the measured ones.", "threshold_shift_of_all_cells_V": {"mean": -0.456, "standard_error": 0.061, "cells": 127, "mean_from_the_stack_with_no_layer": -0.196}, "r2SCAN": {"vacuum_step_hafnia_less_silica_eV": -2.155, "slab_gap_eV": 3.091, "highest_filled_state_shares": {"O": 0.81, "Si": 0.04, "Hf": 0.0, "Ti": 0.0, "Pb": 0.15}, "lowest_empty_state_shares": {"O": 0.21, "Si": 0.01, "Hf": 0.02, "Ti": 0.75, "Pb": 0.02}, "threshold_shift_V": 1.065, "largest_force_left_eV_per_angstrom": 0.101, "dopants": {"Pb": {"effective_coordination_number": 2.81, "oxygen_bond_angstrom": 2.286, "share_of_its_oxygens_on_Si": 0.5, "share_of_its_oxygens_on_Hf": 0.5}, "Ti": {"effective_coordination_number": 4.22, "oxygen_bond_angstrom": 1.856, "share_of_its_oxygens_on_Si": 0.13, "share_of_its_oxygens_on_Hf": 0.73}}, "Si_O_Si_bridges": 43, "oxygens_on_one_Si": 10, "O_O_bonds": 0}, "structure_from_the_learned_potentials": {"cell_angstrom": [10.5, 10.5, 30.0], "elements": "O O O Si O O Si Si O O O O O O Si O O Si Si O O O Si O O Si Si Si Si O O O Si Si O O O O O O O O O Si O Si O O O O O O Si Si Si O Si O Si O Si O O Si O Si Si O O O O O O O Hf Hf O O O Hf O O O Hf O Hf Hf O O O O Hf O Hf O O Hf O Hf O Hf O O Hf O Hf O O O O O O Hf O O O O Hf Hf Hf O O O O O Hf O Hf O O O Hf Hf Hf O O Hf O Hf O O O O O Ti Ti O O Ti Pb O O O Pb O O Ti O Pb O O Pb O O", "tags": "01010100010011000111100111110000001010000111001100110011100000001111001121211112211112222111111121111222212212222111221122211112121121122122112111111111111111111111", "positions_angstrom": [[1.491, 1.993, 9.095], [2.325, 4.278, 10.503], [9.067, 2.102, 5.589], [5.117, 9.931, 13.313], [9.126, 8.83, 7.747], [2.612, 4.889, 14.143], [10.117, 4.784, 8.471], [3.852, 3.66, 6.758], [1.049, 8.034, 7.814], [4.028, 0.341, 12.556], [8.272, 7.332, 5.747], [5.706, 0.946, 8.316], [7.379, 2.122, 10.054], [0.32, 10.148, 9.266], [5.2, 6.271, 7.373], [8.322, 10.027, 5.552], [3.523, 3.583, 8.318], [0.674, 0.965, 10.101], [1.701, 3.651, 13.633], [0.567, 4.215, 12.59], [7.591, 7.652, 10.976], [2.605, 4.09, 5.846], [10.39, 8.672, 8.75], [1.659, 0.612, 11.364], [9.494, 6.201, 12.066], [8.412, 2.211, 11.301], [6.604, 8.919, 10.861], [9.897, 4.725, 11.602], [1.323, 4.971, 6.22], [8.034, 4.657, 5.943], [4.728, 7.453, 6.367], [4.507, 6.543, 8.82], [7.152, 0.854, 9.067], [3.943, 8.838, 6.663], [2.826, 7.49, 10.567], [4.949, 4.838, 6.668], [10.191, 4.708, 10.037], [9.481, 3.463, 7.767], [6.614, 1.457, 5.87], [8.233, 0.871, 7.848], [0.058, 4.29, 5.481], [7.346, 10.038, 9.962], [2.612, 2.477, 12.99], [3.912, 7.924, 9.491], [1.112, 4.947, 7.849], [1.286, 8.006, 6.201], [9.834, 1.607, 10.792], [3.674, 2.069, 10.561], [4.82, 10.1, 6.236], [6.773, 6.34, 7.634], [8.628, 3.742, 11.81], [10.044, 7.782, 10.042], [9.26, 3.594, 6.15], [5.319, 1.043, 6.726], [2.716, 3.025, 9.592], [4.375, 8.638, 13.96], [3.01, 1.37, 11.864], [9.29, 6.03, 7.832], [9.034, 8.709, 6.122], [0.013, 8.662, 5.473], [8.076, 6.075, 6.75], [2.578, 8.879, 5.813], [1.52, 6.485, 5.724], [8.101, 0.973, 6.226], [5.197, 8.583, 10.214], [4.057, 8.433, 15.543], [9.168, 7.66, 11.409], [3.582, 3.277, 16.223], [3.565, 8.89, 8.242], [4.25, 2.17, 6.33], [3.063, 7.301, 20.783], [6.298, 9.47, 12.339], [6.904, 5.413, 23.821], [3.717, 9.905, 16.174], [4.191, 5.65, 23.921], [1.806, 8.639, 19.714], [9.06, 8.728, 19.141], [3.403, 9.649, 21.736], [7.251, 0.075, 17.055], [4.308, 1.747, 23.96], [8.215, 0.298, 23.963], [1.01, 5.195, 16.849], [7.295, 3.65, 20.691], [9.089, 7.108, 20.28], [9.765, 8.95, 16.418], [6.973, 7.34, 23.134], [1.409, 3.606, 22.351], [5.27, 7.363, 24.354], [10.489, 3.53, 23.94], [9.994, 3.314, 19.804], [8.974, 3.474, 17.138], [10.308, 6.964, 17.044], [0.513, 7.379, 20.7], [9.846, 1.329, 19.966], [8.475, 1.212, 21.524], [4.699, 3.481, 20.456], [9.566, 9.12, 23.756], [7.539, 6.093, 19.337], [3.847, 5.29, 20.169], [6.36, 3.964, 18.2], [5.961, 2.171, 19.673], [8.032, 8.098, 24.527], [8.318, 6.223, 21.99], [9.182, 5.15, 23.514], [5.699, 1.996, 22.527], [2.952, 5.296, 16.15], [2.722, 2.156, 22.878], [4.902, 5.437, 22.106], [0.948, 10.39, 20.365], [2.337, 5.062, 23.357], [2.986, 0.039, 24.12], [8.491, 9.054, 22.045], [6.393, 3.918, 22.372], [7.923, 1.939, 18.962], [2.041, 4.425, 20.605], [1.444, 2.476, 18.269], [10.265, 6.81, 24.0], [4.181, 8.977, 23.59], [4.866, 8.712, 20.278], [5.225, 10.103, 17.508], [4.639, 3.697, 24.435], [5.499, 0.058, 24.08], [8.026, 3.337, 23.419], [7.702, 1.572, 12.617], [9.905, 5.726, 18.811], [8.301, 4.201, 18.972], [6.294, 8.739, 18.692], [9.393, 1.842, 23.297], [3.044, 5.087, 18.34], [0.214, 0.392, 23.907], [5.412, 8.153, 16.443], [6.205, 6.688, 17.791], [6.835, 0.157, 22.454], [1.112, 4.29, 18.743], [3.681, 9.496, 18.918], [2.885, 7.39, 23.816], [1.695, 0.26, 22.387], [5.857, 0.28, 20.452], [1.301, 6.867, 22.609], [5.806, 8.811, 22.187], [0.408, 1.874, 21.793], [0.051, 5.175, 22.037], [0.843, 8.836, 22.723], [1.254, 7.908, 18.03], [7.188, 1.524, 14.351], [8.572, 1.601, 17.143], [5.041, 6.77, 19.434], [0.835, 3.071, 14.882], [5.333, 3.45, 16.692], [1.902, 1.534, 16.374], [9.478, 8.77, 12.508], [3.0, 7.256, 15.73], [8.718, 1.398, 15.262], [9.462, 4.378, 14.979], [8.064, 7.23, 17.067], [10.289, 6.64, 15.089], [8.352, 9.079, 17.501], [6.422, 2.914, 15.329], [3.651, 5.648, 11.5], [9.849, 0.696, 17.948], [5.882, 0.254, 14.497], [0.35, 8.628, 14.174], [5.091, 5.389, 16.522], [5.143, 1.647, 17.866]]}, "structure_after_r2SCAN": {"cell_angstrom": [10.5, 10.5, 30.0], "elements": "O O O Si O O Si Si O O O O O O Si O O Si Si O O O Si O O Si Si Si Si O O O Si Si O O O O O O O O O Si O Si O O O O O O Si Si Si O Si O Si O Si O O Si O Si Si O O O O O O O Hf Hf O O O Hf O O O Hf O Hf Hf O O O O Hf O Hf O O Hf O Hf O Hf O O Hf O Hf O O O O O O Hf O O O O Hf Hf Hf O O O O O Hf O Hf O O O Hf Hf Hf O O Hf O Hf O O O O O Ti Ti O O Ti Pb O O O Pb O O Ti O Pb O O Pb O O", "tags": "01010100010011000111100111110000001010000111001100110011100000001111001121211112211112222111111121111222212212222111221122211112121121122122112111111111111111111111", "positions_angstrom": [[1.491, 1.993, 9.095], [2.333, 4.262, 10.51], [9.067, 2.102, 5.589], [5.132, 9.89, 13.286], [9.126, 8.83, 7.747], [2.609, 4.851, 14.101], [10.117, 4.784, 8.471], [3.852, 3.66, 6.758], [1.049, 8.034, 7.814], [4.046, 0.304, 12.525], [8.272, 7.332, 5.747], [5.706, 0.946, 8.316], [7.373, 2.117, 10.062], [0.31, 10.15, 9.263], [5.2, 6.271, 7.373], [8.322, 10.027, 5.552], [3.523, 3.583, 8.318], [0.678, 0.962, 10.093], [1.701, 3.61, 13.597], [0.555, 4.169, 12.569], [7.604, 7.631, 10.947], [2.605, 4.09, 5.846], [10.39, 8.672, 8.75], [1.668, 0.589, 11.346], [9.511, 6.187, 12.058], [8.422, 2.204, 11.293], [6.619, 8.901, 10.843], [9.893, 4.708, 11.592], [1.323, 4.971, 6.22], [8.034, 4.657, 5.943], [4.728, 7.453, 6.367], [4.507, 6.543, 8.82], [7.152, 0.854, 9.067], [3.943, 8.838, 6.663], [2.824, 7.48, 10.556], [4.949, 4.838, 6.668], [10.193, 4.687, 10.034], [9.481, 3.463, 7.767], [6.614, 1.457, 5.87], [8.233, 0.871, 7.848], [0.058, 4.29, 5.481], [7.349, 10.032, 9.952], [2.624, 2.434, 12.977], [3.912, 7.923, 9.488], [1.112, 4.947, 7.849], [1.286, 8.006, 6.201], [9.846, 1.611, 10.789], [3.68, 2.053, 10.544], [4.82, 10.1, 6.236], [6.773, 6.34, 7.634], [8.611, 3.739, 11.797], [10.061, 7.775, 10.041], [9.26, 3.594, 6.15], [5.319, 1.043, 6.726], [2.719, 3.016, 9.587], [4.388, 8.586, 13.914], [3.023, 1.338, 11.841], [9.29, 6.03, 7.832], [9.034, 8.709, 6.122], [0.013, 8.662, 5.473], [8.076, 6.075, 6.75], [2.578, 8.879, 5.813], [1.52, 6.485, 5.724], [8.101, 0.973, 6.226], [5.202, 8.568, 10.215], [4.071, 8.368, 15.495], [9.176, 7.643, 11.397], [3.588, 3.22, 16.162], [3.565, 8.89, 8.242], [4.25, 2.17, 6.33], [3.041, 7.255, 20.724], [6.328, 9.438, 12.331], [6.855, 5.355, 23.784], [3.718, 9.833, 16.133], [4.143, 5.592, 23.884], [1.76, 8.589, 19.663], [9.023, 8.674, 19.12], [3.354, 9.594, 21.702], [7.242, -0.003, 17.051], [4.26, 1.69, 23.923], [8.167, 0.241, 23.926], [1.009, 5.144, 16.809], [7.268, 3.576, 20.66], [9.058, 7.048, 20.249], [9.718, 8.886, 16.398], [6.925, 7.283, 23.097], [1.361, 3.548, 22.314], [5.222, 7.305, 24.317], [10.441, 3.473, 23.903], [10.001, 3.226, 19.744], [8.968, 3.413, 17.113], [10.278, 6.888, 17.014], [0.484, 7.328, 20.665], [9.802, 1.254, 19.946], [8.422, 1.154, 21.5], [4.684, 3.429, 20.402], [9.518, 9.063, 23.719], [7.53, 6.024, 19.305], [3.81, 5.223, 20.13], [6.37, 3.876, 18.154], [5.938, 2.108, 19.622], [7.984, 8.041, 24.49], [8.27, 6.166, 21.953], [9.134, 5.092, 23.477], [5.65, 1.939, 22.49], [2.951, 5.235, 16.107], [2.674, 2.099, 22.842], [4.854, 5.38, 22.069], [0.899, 10.327, 20.335], [2.289, 5.005, 23.321], [2.938, -0.018, 24.083], [8.442, 8.996, 22.008], [6.345, 3.861, 22.335], [7.912, 1.853, 18.938], [2.007, 4.372, 20.574], [1.524, 2.444, 18.176], [10.217, 6.752, 23.963], [4.133, 8.919, 23.553], [4.816, 8.626, 20.246], [5.193, 10.038, 17.493], [4.591, 3.64, 24.398], [5.451, 0.0, 24.043], [7.978, 3.28, 23.382], [7.748, 1.529, 12.606], [9.899, 5.669, 18.787], [8.294, 4.13, 18.95], [6.252, 8.656, 18.657], [9.345, 1.784, 23.26], [3.034, 5.04, 18.298], [0.166, 0.335, 23.871], [5.42, 8.085, 16.397], [6.187, 6.622, 17.769], [6.787, 0.1, 22.418], [1.112, 4.218, 18.69], [3.647, 9.433, 18.889], [2.836, 7.333, 23.779], [1.647, 0.203, 22.35], [5.818, 0.222, 20.404], [1.253, 6.81, 22.572], [5.758, 8.754, 22.15], [0.356, 1.82, 21.757], [-0.005, 5.11, 21.992], [0.795, 8.779, 22.686], [1.212, 7.874, 17.982], [7.188, 1.476, 14.322], [8.58, 1.535, 17.121], [5.039, 6.681, 19.422], [0.839, 3.031, 14.849], [5.337, 3.394, 16.639], [1.902, 1.468, 16.287], [9.471, 8.74, 12.511], [3.01, 7.192, 15.686], [8.698, 1.313, 15.248], [9.453, 4.326, 14.94], [8.052, 7.13, 17.046], [10.261, 6.579, 15.061], [8.305, 8.99, 17.467], [6.446, 2.879, 15.285], [3.683, 5.639, 11.451], [9.894, 0.691, 17.917], [5.872, 0.214, 14.487], [0.336, 8.579, 14.165], [5.082, 5.318, 16.495], [5.127, 1.581, 17.818]]}, "run_times": ["melt and quench of 2 cells with the learned potential PET-MAD, 64 runs (164 atoms): 3,334 to 6,077 s each on 4 vCPUs (AMD EPYC).", "r²SCAN relaxation, 127 runs (164 atoms): 115 to 1,108 s each on 16 vCPUs (AMD EPYC, Intel Xeon).", "HSE06 single point, 4 runs (164 atoms): 477 to 693 s each on 16 vCPUs (AMD EPYC)."]}